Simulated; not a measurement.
{"formula": "C18H6Ag2N14", "space_group": "P2_1/c", "property": "spin–orbit splittings at the band edges", "method": {"name": "r²SCAN with spin–orbit coupling", "program": "dft", "known_error": "In our tests on 11 semiconductors with no atom heavier than tellurium, r²SCAN's split-off energies were typically 5% under the measured ones (in Carrier and Wei, arXiv:cond-mat/0403409), while its gaps are usually too narrow, and its spin splittings have had only one test against measurement (Sakano et al., arXiv:1205.3005)."}, "notes": ["The bands, and so the gap, were made self-consistent with spin–orbit coupling, with no atom moved.", "The crystal has an inversion, which with time reversal keeps every level twofold, so no band's spins are split.", "Coordinates of k are in the reciprocal axes of the conventional cell."], "caution": "The crystal's structure or ground state is in some doubt; see the notes after the results.", "values": {"r²SCAN_gap_without_the_coupling_eV": 0.95, "r²SCAN_gap_with_the_coupling_eV": 0.93, "valence_top_at": "Γ", "conduction_bottom_at": "zone-boundary point k = (0.5, 0, 0)", "valence_spin_splitting_meV": 0, "valence_spin_splitting_coefficient_α_eV_Å": 0, "conduction_spin_splitting_meV": 0, "conduction_spin_splitting_coefficient_α_eV_Å": 0}, "structure": {"cell": {"a": 6.708, "b": 8.426, "c": 16.798, "beta": 94.7}, "sites": [["Ag", "4e", 0.2013, 0.1479, 0.4257], ["C", "4e", 0.0121, 0.1251, 0.147], ["C", "4e", 0.024, 0.5195, 0.6071], ["C", "4e", 0.0662, 0.7407, 0.8933], ["C", "4e", 0.0857, 0.1362, 0.227], ["C", "4e", 0.3159, 0.5158, 0.0966], ["C", "4e", 0.3716, 0.5222, 0.1777], ["C", "4e", 0.4415, 0.235, 0.5924], ["C", "4e", 0.4652, 0.1111, 0.712], ["C", "4e", 0.4758, 0.1225, 0.0434], ["N", "4e", 0.0351, 0.6407, 0.5743], ["N", "4e", 0.1292, 0.6291, 0.9273], ["N", "4e", 0.153, 0.1458, 0.2928], ["N", "4e", 0.3496, 0.1136, 0.5538], ["N", "4e", 0.4577, 0.1404, 0.9636], ["N", "4e", 0.482, 0.0147, 0.919], ["N", "4e", 0.5017, 0.2402, 0.6697], ["H", "4e", 0.241, 0.6136, 0.0645], ["H", "4e", 0.3444, 0.625, 0.2137], ["H", "4e", 0.4896, 0.6133, 0.7243]], "relaxed_in": "r²SCAN+rVV10", "starting_structure": "a measured one from the Crystallography Open Database"}, "ground_state": {"method": "r²SCAN+rVV10", "program": "dft", "energy_above_hull_meV_per_atom": 420, "magnetic_order": "none"}, "notes_on_the_results": {"notes": ["Without the coupling, neither edge is a threefold level that lies clear of the other bands, so no split-off energy is given.", "The remaining notes are on the crystal's structure and ground state.", "At its size, the gap in r²SCAN+rVV10 is typically 20 to 40% too narrow, by our tests, and can be under half the real one."]}, "run_times": {"this_property": ["r²SCAN single point, 2 runs (80 atoms): 12 s (12 k-points) and 28 s (48 k-points) on 16 vCPUs (AMD EPYC).", "r²SCAN single point with band energies, 2 runs (80 atoms, 24 k-points): 35 s (bands at 31 k-points) and 75 s (bands at 70 k-points) on 16 vCPUs (AMD EPYC).", "r²SCAN+SOC single point with band energies (80 atoms, 16 k-points, with a search for the band edges over many further k-points): 48 s on 16 vCPUs (AMD EPYC).", "Together these used 53 vCPU-minutes."]}}